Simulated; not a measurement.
{"formula": "La2Pd2O5", "space_group": "P4_2/m", "property": "infrared spectrum", "method": {"name": "r²SCAN, from the harmonic vibrations at Γ and the Born charges", "program": "dft", "known_error": "In our tests of r²SCAN on 200 measured infrared and Raman lines of 41 crystals, half of the frequencies were within 1.6% and nine in ten within 7%, soft ones worst, but no intensity was compared with a measurement."}, "notes": ["By symmetry, the optical modes are 7Ag + 8Bg + 6Eg, seen in Raman spectra alone; 5Au + 7Eu, seen in infrared spectra alone; and 5Bu, seen in neither.", "Only a few kinds of bond are examined in naming a mode's motion, so it may also stretch others.", "The lines are at their harmonic, transverse frequencies. Stability away from Γ wasn't calculated. Intensities are areas, averaged over directions and for a mole of the formula as it's written. A relative one has the largest as 100, and is null where symmetry forbids the line. Brackets give the direction of the field that is absorbed. Only the main shares of the kinetic energy are given.", "The remaining notes are on the crystal's structure and ground state.", "In our tests on compounds of Rh, Ir, Pd, Pt or Au with oxygen or a halogen, the gap in r²SCAN was typically 30 to 50% narrower than HSE06's, which may itself be too wide."], "caution": "Some of these results are doubtful; see the notes after them.", "structure": {"cell": {"a": 6.711, "c": 5.625}, "sites": [["La", "4j", 0.1078, 0.2632, 0], ["Pd", "4j", 0.4052, 0.6898, 0], ["O", "2e", 0, 0, 0.25], ["O", "8k", 0.2018, 0.5944, 0.2423]], "relaxed_in": "r²SCAN", "starting_structure": "a measured one from the Crystallography Open Database"}, "values": {"infrared_active_lines": 12, "strongest_line_cm-1": 339, "its_intensity_km_per_mol": 1398, "total_intensity_km_per_mol": 5874, "highest_polar_longitudinal_frequency_cm-1": 592, "lines": [{"frequency_cm-1": 98, "symmetry": "Ag", "relative_intensity": null, "raman_active": true, "kinetic_energy": "La 77%, Pd 16%"}, {"frequency_cm-1": 106, "symmetry": "Eg", "relative_intensity": null, "raman_active": true, "kinetic_energy": "La 81%"}, {"frequency_cm-1": 109, "symmetry": "Eu (⊥ c)", "relative_intensity": 18, "raman_active": false, "kinetic_energy": "La 66%, Pd 30%"}, {"frequency_cm-1": 114, "symmetry": "Au (∥ c)", "relative_intensity": 11, "raman_active": false, "kinetic_energy": "La 44%, Pd 44%"}, {"frequency_cm-1": 114, "symmetry": "Bg", "relative_intensity": null, "raman_active": true, "kinetic_energy": "La 77%, Pd 18%"}, {"frequency_cm-1": 134, "symmetry": "Eu (⊥ c)", "relative_intensity": 18, "raman_active": false, "kinetic_energy": "La 71%, Pd 27%"}, {"frequency_cm-1": 145, "symmetry": "Bg", "relative_intensity": null, "raman_active": true, "kinetic_energy": "Pd 61%, La 22%, O 17%"}, {"frequency_cm-1": 158, "symmetry": "Ag", "relative_intensity": null, "raman_active": true, "kinetic_energy": "Pd 65%, La 23%"}, {"frequency_cm-1": 161, "symmetry": "Eg", "relative_intensity": null, "raman_active": true, "kinetic_energy": "Pd 64%, O 19%, La 17%"}, {"frequency_cm-1": 162, "symmetry": "Bg", "relative_intensity": null, "raman_active": true, "kinetic_energy": "Pd 53%, La 45%"}, {"frequency_cm-1": 171, "symmetry": "Bu", "relative_intensity": null, "raman_active": false, "kinetic_energy": "La 91%"}, {"frequency_cm-1": 172, "symmetry": "Bg", "relative_intensity": null, "raman_active": true, "kinetic_energy": "La 54%, Pd 41%"}, {"frequency_cm-1": 184, "symmetry": "Ag", "relative_intensity": null, "raman_active": true, "kinetic_energy": "Pd 96%"}, {"frequency_cm-1": 186, "symmetry": "Eu (⊥ c)", "relative_intensity": 6, "raman_active": false, "kinetic_energy": "Pd 83%"}, {"frequency_cm-1": 217, "symmetry": "Ag", "relative_intensity": null, "raman_active": true, "kinetic_energy": "La 97%"}, {"frequency_cm-1": 239, "symmetry": "Bu", "relative_intensity": null, "raman_active": false, "kinetic_energy": "Pd 77%, O 15%"}, {"frequency_cm-1": 292, "symmetry": "Bu", "relative_intensity": null, "raman_active": false, "kinetic_energy": "O 99%"}, {"frequency_cm-1": 301, "symmetry": "Au (∥ c)", "relative_intensity": 54, "raman_active": false, "kinetic_energy": "O 93%"}, {"frequency_cm-1": 313, "symmetry": "Eg", "relative_intensity": null, "raman_active": true, "kinetic_energy": "O 92%"}, {"frequency_cm-1": 322, "symmetry": "Eg", "relative_intensity": null, "raman_active": true, "kinetic_energy": "O 95%"}, {"frequency_cm-1": 339, "symmetry": "Eu (⊥ c)", "relative_intensity": 100, "raman_active": false, "kinetic_energy": "O 95%"}, {"frequency_cm-1": 347, "symmetry": "Au (∥ c)", "relative_intensity": 2, "raman_active": false, "kinetic_energy": "O 98%"}, {"frequency_cm-1": 374, "symmetry": "Ag", "relative_intensity": null, "raman_active": true, "kinetic_energy": "O 91%"}, {"frequency_cm-1": 392, "symmetry": "Bg", "relative_intensity": null, "raman_active": true, "kinetic_energy": "O 95%"}, {"frequency_cm-1": 404, "symmetry": "Bu", "relative_intensity": null, "raman_active": false, "kinetic_energy": "O 87%", "motion": "stretches Pd–O"}, {"frequency_cm-1": 405, "symmetry": "Eg", "relative_intensity": null, "raman_active": true, "kinetic_energy": "O 99%"}, {"frequency_cm-1": 420, "symmetry": "Au (∥ c)", "relative_intensity": 7, "raman_active": false, "kinetic_energy": "O 99%", "motion": "stretches Pd–O"}, {"frequency_cm-1": 432, "symmetry": "Eu (⊥ c)", "relative_intensity": 93, "raman_active": false, "kinetic_energy": "O 90%"}, {"frequency_cm-1": 474, "symmetry": "Eu (⊥ c)", "relative_intensity": 17, "raman_active": false, "kinetic_energy": "O 94%"}, {"frequency_cm-1": 477, "symmetry": "Bg", "relative_intensity": null, "raman_active": true, "kinetic_energy": "O 81%, Pd 18%", "motion": "stretches Pd–O"}, {"frequency_cm-1": 491, "symmetry": "Ag", "relative_intensity": null, "raman_active": true, "kinetic_energy": "O 97%"}, {"frequency_cm-1": 512, "symmetry": "Bu", "relative_intensity": null, "raman_active": false, "kinetic_energy": "O 99%", "motion": "stretches Pd–O"}, {"frequency_cm-1": 515, "symmetry": "Eg", "relative_intensity": null, "raman_active": true, "kinetic_energy": "O 89%", "motion": "stretches Pd–O"}, {"frequency_cm-1": 522, "symmetry": "Ag", "relative_intensity": null, "raman_active": true, "kinetic_energy": "O 89%", "motion": "stretches Pd–O"}, {"frequency_cm-1": 527, "symmetry": "Au (∥ c)", "relative_intensity": 84, "raman_active": false, "kinetic_energy": "O 83%, Pd 17%", "motion": "stretches Pd–O"}, {"frequency_cm-1": 535, "symmetry": "Bg", "relative_intensity": null, "raman_active": true, "kinetic_energy": "O 96%"}, {"frequency_cm-1": 552, "symmetry": "Eu (⊥ c)", "relative_intensity": 10, "raman_active": false, "kinetic_energy": "O 92%", "motion": "stretches Pd–O"}, {"frequency_cm-1": 563, "symmetry": "Bg", "relative_intensity": null, "raman_active": true, "kinetic_energy": "O 100%", "motion": "stretches Pd–O"}]}, "ground_state": {"method": "r²SCAN", "program": "dft", "energy_above_hull_meV_per_atom": 0, "magnetic_order": "none"}, "notes_on_the_results": {"notes": ["The second strongest line, at 432 cm⁻¹, is 93% as strong as the strongest, so a small error could make them change places.", "The Born charges, as means over directions and each element's atoms, are 4.65 for La, 0.92 for Pd and −2.23 for O. A line's dipole needn't follow from the mean Born charges, since their principal values run from −0.54 to 1.81 for Pd and from −3.26 to −1.69 for O."]}, "run_times": {"this_property": ["r²SCAN DFPT Γ-point phonons, permittivity and Born charges with their ground state (18 atoms, 54 k-points, further k-points of its own for the field's response): 55 s on 16 vCPUs (AMD EPYC)."]}}